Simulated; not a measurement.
{"formula": "Cu2FeInTe4", "space_group": "I-4", "property": "electric field gradients and quadrupole couplings", "method": {"name": "r²SCAN+rVV10", "program": "dft", "known_error": "In our tests on 74 crystals, none a known magnet or with a U, 83 quadrupole couplings lay typically 10% from the measured ones, but small ones can be far off, and in four salts with nearly degenerate d orbitals Fe's Mössbauer splittings were mostly 1.6 to 3 times too large."}, "notes": ["The gradients are for atoms at rest. Vzz is the tensor's principal value of largest size. A coupling is the size of eQVzz/h, for the isotope's tabulated quadrupole moment Q (Stone, IAEA, INDC(NDS)-0833, 2021). A site's number counts its element's sites in the structure's order.", "Spin–orbit coupling is left out, which can move the gradients at and beside In and Te. In our tests it moved some heavy elements' by next to nothing, and Bi's in Bi₂Se₃ by over half.", "The remaining notes are on the crystal's structure and ground state.", "r²SCAN+rVV10 can choose the wrong magnetic order, or give one to a crystal that really has none."], "caution": "The crystal's structure or ground state is in some doubt; see the notes after the results.", "values": {"sites": {"Cu1": {"Vzz_1e21_V_per_m2": 0.63, "asymmetry": 0.06, "Vzz_axis": "along c", "isotope": "63Cu", "quadrupole_coupling_size_MHz": 3.33, "highest_NQR_line_MHz": 1.66}, "Cu2": {"Vzz_1e21_V_per_m2": -0.42, "asymmetry": 0.41, "Vzz_axis": "at 26° to its shortest bond (to Te)", "isotope": "63Cu", "quadrupole_coupling_size_MHz": 2.26, "highest_NQR_line_MHz": 1.16}, "Fe": {"Vzz_1e21_V_per_m2": -0.68, "asymmetry": 0.43}, "In": {"Vzz_1e21_V_per_m2": -0.3, "asymmetry": 0.17, "isotope": "115In", "quadrupole_coupling_size_MHz": 5.56, "highest_NQR_line_MHz": 0.925}, "Te": {"Vzz_1e21_V_per_m2": 19.3, "asymmetry": 0.31}}}, "structure": {"cell": {"a": 6.065, "c": 12.129}, "sites": [["Cu", "2a", 0, 0, 0], ["Cu", "2c", 0, 0.5, 0.25], ["Fe", "2b", 0, 0, 0.5], ["In", "2d", 0, 0.5, 0.75], ["Te", "8g", 0.2345, 0.2702, 0.382]], "relaxed_in": "r²SCAN+rVV10", "starting_structure": "a calculated one from the Alexandria database"}, "ground_state": {"method": "r²SCAN+rVV10", "program": "dft", "energy_above_hull_meV_per_atom": 56, "magnetic_order": "antiferromagnetic"}, "notes_on_the_results": {"notes": ["By Löwdin's projections, Cu1's d orbitals hold 9.81 electrons, and dxy + dx²−y² − (dxz + dyz)/2 − dz² is +0.01, with z along the axis of Vzz; Cu2's d orbitals hold 9.80 electrons, and dxy + dx²−y² − (dxz + dyz)/2 − dz² is 0.00, with z along the axis of Vzz. These counts move charge from anions to cations, so they compare only between sites with like neighbours, and to about 0.03 electron. A positive imbalance makes Vzz more positive, but uneven p orbitals, which aren't counted, often outweigh it.", "The gradients are those of the magnetic state, whose order, uneven filling of the orbitals or slight distortion can give a site a gradient or an asymmetry that the structure's symmetry forbids. Where it makes a site's atoms differ, the largest is given. Vzz runs from +18.2 to +19.3 at Te. An NQR line leaves out the hyperfine field of that order, which would split it.", "The remaining notes are on the crystal's structure and ground state.", "Calculated moments can open a gap as narrow as this crystal's in one that is really a metal, as r²SCAN's do in TaSe₂, though a real gap may also be wider."]}, "run_times": {"this_property": ["r²SCAN+rVV10 single point with electric field gradients (16 atoms, 90 k-points, spin-polarised): 1.8 min on 16 vCPUs (AMD EPYC).", "r²SCAN+rVV10 single point (16 atoms, 90 k-points, spin-polarised): 1.8 min on 16 vCPUs (AMD EPYC).", "Together these used 57 vCPU-minutes."]}}